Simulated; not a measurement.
{"formula": "Tl2NpCl6", "space_group": "P2_1/c", "property": "magnetic ground state among collinear orders", "method": {"name": "r²SCAN+rVV10", "program": "dft", "known_error": "On compounds of Ce, Yb and the actinides in our tests, it told rightly whether a magnet has a net moment or is an antiferromagnet in 29 of 41, and gave moments to 30 of 43 that have no magnetic order."}, "notes": ["The moments are spins alone, and a site's is that within a sphere whose radius is about 0.4 of its atom's shortest bond.", "The values with spin–orbit coupling rest on a further run, with no atom moved and the spins started along c. All the others leave it out. A small change in an actinide's spin doesn't show that the coupling matters little.", "A partly filled 5f shell has several states in r²SCAN, and a calculation can end in one that is up to 0.1 eV per atom above the lowest, with another gap and another ranking of the magnetic orders.", "The moments on neptunium are the spins alone, without the orbital moment, which opposes the spin and is usually as large or larger. The real moments on neptunium, and their order, may be quite different, or they may vanish.", "r²SCAN puts the filled 5f levels of neptunium too high and the empty ones too low, so the real gap may be much wider than r²SCAN's, as it was by 1.5 to 2 eV in our tests of three dioxides.", "With spin–orbit coupling a gap in r²SCAN+rVV10 is usually too narrow, so it needn't be nearer the real one than the gap without."], "caution": "Some of these results are doubtful; see the notes after them.", "structure": {"cell": {"a": 7.159, "b": 7.287, "c": 12.376, "beta": 124.49}, "sites": [["Tl", "4e", 0.2675, 0.0542, 0.7537], ["Np", "2a", 0, 0, 0], ["Cl", "4e", 0.184, 0.0052, 0.2513], ["Cl", "4e", 0.2354, 0.7086, 0.0309], ["Cl", "4e", 0.3269, 0.2061, 0.0338]], "relaxed_in": "r²SCAN+rVV10", "starting_structure": "a calculated one from the Alexandria database"}, "values": {"magnetic_order": "ferromagnetic", "kind_of_order_is_decided_in_this_method": false, "net_moment_μB_per_formula_unit": 3.0, "magnetisation_T": 0.13, "site_moments_μB": {"Np": 2.86}, "with_spin_orbit": {"sizes_of_spin_moments_μB": {"Np": 2.71}, "net_spin_moment_μB_per_formula_unit": 2.87}, "without_it_on_the_same_k_points": {"sizes_of_spin_moments_μB": {"Np": 2.86}, "net_spin_moment_μB_per_formula_unit": 3.0}, "list_of_orders": [{"order": "parallel spins", "energy_meV_per_magnetic_atom": 0}, {"order": "spins opposed in all of the Np–Np pairs at 7.16 Å, half at 7.18 Å and none at 7.29 Å", "energy_meV_per_magnetic_atom": 0.2}, {"order": "spins opposed in all of the Np–Np pairs at 7.16 Å, none at 7.18 Å and none at 7.29 Å", "energy_meV_per_magnetic_atom": 0.2}, {"order": "spins opposed in none of the Np–Np pairs at 7.16 Å, half at 7.18 Å and none at 7.29 Å", "energy_meV_per_magnetic_atom": 0.3}]}, "ground_state": {"method": "r²SCAN+rVV10", "program": "dft", "energy_above_hull_meV_per_atom": 0}, "notes_on_the_results": {"notes": ["By their coarse meshes of k-points, the list's energies can be several meV off.", "The crystal's relaxation moved far from the starting structure.", "The magnetic order is undecided, since the lowest states are too close to rank with confidence. One of them has opposed spins and no net moment, and the values are for another. The spins lie 7.2 Å or more apart and hardly couple, so they would be paramagnetic at all but the lowest temperatures.", "This is the lowest state found from 14 collinear starts. The list's distances and energies, per Np, are from rougher runs with fewer k-points, on the structure relaxed from parallel spins. With the full k-points, and relaxed only where that promised a gain, the best other state (spins opposed in all of the pairs at 7.16 Å, none at 7.18 Å and none at 7.29 Å) lies 0.1 meV per Np higher. The gap depends on the order: in r²SCAN+rVV10 and on the same k-points, another state, with opposed spins and no net moment, has a gap that is 0.07 eV wider. The list leaves out further states, from +0.3 up."]}}